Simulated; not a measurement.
{"formula": "CeMgCu2", "space_group": "P6_3/mmc", "property": "a calculation that gave no result", "of": {"calculation": "magnetocrystalline anisotropy", "settings": {"functional": "r2SCAN", "self-consistent": false}}, "method": {"name": "magnetocrystalline anisotropy, for the crystal as relaxed in r²SCAN", "program": "dft"}, "notes": ["The remaining notes are on the crystal's structure and ground state.", "r²SCAN leaves the 4f electron of trivalent Ce at the Fermi level, which can make an insulator a metal. A partly filled 4f shell has several states in r²SCAN, and a calculation can end in one that is up to 0.1 eV per atom above the lowest.", "r²SCAN can give a metal moments that are too large, or that the real one lacks, and can choose the wrong order."], "caution": "The crystal's structure or ground state is in some doubt; see the notes after the results.", "structure": {"cell": {"a": 4.613, "c": 8.568}, "sites": [["Ce", "2c", "1/3", "2/3", 0.25], ["Mg", "2a", 0, 0, 0], ["Cu", "4f", "1/3", "2/3", 0.5842]], "relaxed_in": "r²SCAN", "starting_structure": "a calculated one from the Materials Project"}, "ground_state": {"method": "r²SCAN", "program": "dft", "energy_above_hull_meV_per_atom": 19, "magnetic_order": "ferrimagnetic"}, "notes_on_the_results": {"notes": ["The anisotropy is not settled, since the spins' response to spin–orbit coupling could not be solved.", "The remaining notes are on the crystal's structure and ground state.", "Learned potentials relaxed some other structures of this formula and put them higher, and DFT didn't calculate them, so one may still be lower.", "A distortion to a lower symmetry shifts atoms by up to 0.01 Å, which is averaged out in the structure that is given."]}, "run_times": {"this_calculation": ["r²SCAN single point with force-theorem magnetic anisotropy, stopped by an error (16 atoms, 135 k-points, spin-polarised): 5.1 min on 16 vCPUs (AMD EPYC)."]}}